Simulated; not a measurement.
{"material": "amorphous SiO₂/largely crystalline HfO₂ with an oxide layer of 75% Ti and 25% V", "family": "dipole layers between amorphous silica and largely crystalline hafnia", "design": {"dopant": "V", "codopant": "Ti", "share": 75}, "added_cations_1e14_per_cm2": {"Ti": 5.44, "V": 1.81}, "method": "Learned potentials made this structure. NEP89 quenched the two films, and PET-MAD relaxed them, and then, with every mass set to 25 u, melted the middle of the stack at 5000 K, held it at 3200 K for 4.5 ps, cooled it to 1400 K in 9 ps and then to 100 K, and relaxed it. r²SCAN at 500 eV (PAW, Γ point, dipole correction) then relaxed it for up to 12 steps, towards 0.12 eV/Å. Atoms tagged 0 stayed where the potentials put them, and those tagged 2 moved as one body. The undoped stacks' and crystalline oxides' values were calculated beforehand in the DFT code, with the same PAW files. A threshold shift is the vacuum step of a blank, which is the same stack with a layer of HfO₂, less this stack's.", "check_against_measurements": "This method missed its check: for six elements, differences between mean shifts were 0.32 V off, where 0.25 was allowed and predicting no change gives 0.44. That supports a large change's direction, and not its size. The other quantities are unchecked. Measured with Ti alone, in other stacks: about +0.25 V for 1 nm of its oxide (Maeng et al., Applied Physics Letters 96, 082905, 2010). No measured shift was compared for V.", "limits": "There is no silicon channel, gate metal or fixed charge, and the layer was put at the interface by hand. The potentials have no explicit long-range electrostatics. PET-MAD's energies favour large dipoles more than r²SCAN's do, so it probably exaggerates differences between layers. The slab's free faces can set its gap. The melt's height is fixed by an assumed volume for each oxide, which the added thickness mostly repeats.", "note": "This is one small glass. Its step scatters from glass to glass by 0.6 to 1.2 V, depending on the layer, so only the mean of many is a prediction. A state's shares are as the DFT code divides it among the atoms, and another division would give other shares.", "zero_of_the_shifts": "The blank only adds HfO₂ to HfO₂, which should shift nothing, yet its vacuum step lies 0.26 ± 0.05 V from that of the stack with no layer, for an unknown cause. So the zero of these shifts is unsure by about that much, and those from the blank were mostly more negative than the measured ones. This layer's mean shift is negative from the blank and positive from the stack with no layer, so the calculation doesn't show which way it moves a threshold.", "threshold_shift_of_all_cells_V": {"mean": -0.18, "standard_error": 0.066, "cells": 126, "mean_from_the_stack_with_no_layer": 0.095}, "r2SCAN": {"vacuum_step_hafnia_less_silica_eV": -1.606, "slab_gap_eV": 2.458, "highest_filled_state_shares": {"O": 0.95, "Si": 0.01, "Hf": 0.03, "Ti": 0.0, "V": 0.0}, "lowest_empty_state_shares": {"O": 0.24, "Si": 0.01, "Hf": 0.0, "Ti": 0.06, "V": 0.69}, "threshold_shift_V": 0.183, "largest_force_left_eV_per_angstrom": 0.094, "dopants": {"Ti": {"effective_coordination_number": 4.36, "oxygen_bond_angstrom": 1.871, "share_of_its_oxygens_on_Si": 0.32, "share_of_its_oxygens_on_Hf": 0.55}, "V": {"effective_coordination_number": 3.77, "oxygen_bond_angstrom": 1.713, "share_of_its_oxygens_on_Si": 0.38, "share_of_its_oxygens_on_Hf": 0.25}}, "Si_O_Si_bridges": 40, "oxygens_on_one_Si": 16, "O_O_bonds": 0}, "structure_from_the_learned_potentials": {"cell_angstrom": [10.5, 10.5, 29.0], "elements": "O O Si O O O O O O Si Si O Si Si Si O O O Si O O O Si O O O Si Si O O Si O O O Si O Si O O Si O O O O O Si O Si O Si Si O O Si Si Si O O O O O Si O O O O Si Si O O O O Hf Hf O Hf O O Hf O Hf O O Hf Hf O Hf O Hf O O O O O O Hf O O O O O Hf O Hf O O Hf Hf O O Hf O O O O O O O O O Hf O O O O Hf O O Hf Hf Hf O O Hf O Hf Hf O O O O O Hf O O O O O Ti Ti V Ti Ti V O O Ti O O Ti O O O O O O O O O", "tags": "1000010001111101010001000001111010010001110111011001110010010001001010101112121211112221212222111111221111212121222121221211221211112222222211221111111111111111111111111", "positions_angstrom": [[5.225, 4.398, 10.024], [2.27, 1.735, 8.264], [4.449, 5.534, 6.067], [8.019, 7.15, 5.074], [8.524, 3.012, 6.299], [10.077, 5.482, 10.164], [5.318, 6.712, 5.326], [0.569, 9.319, 8.514], [6.514, 10.289, 7.564], [2.676, 0.701, 9.492], [0.921, 9.111, 10.901], [5.913, 9.004, 9.704], [4.146, 2.123, 17.132], [1.67, 10.226, 13.665], [6.81, 8.898, 8.382], [6.498, 3.921, 12.316], [5.598, 1.404, 5.701], [8.347, 9.0, 8.975], [6.651, 0.181, 5.966], [6.735, 7.722, 7.272], [9.37, 0.597, 7.718], [2.891, 0.545, 13.09], [8.494, 4.187, 7.411], [1.124, 5.967, 8.19], [9.398, 8.479, 6.765], [2.342, 7.92, 7.043], [1.857, 1.486, 6.676], [9.808, 3.849, 10.028], [3.685, 1.372, 10.549], [1.292, 9.069, 12.57], [5.658, 5.03, 11.447], [7.057, 4.287, 8.112], [2.751, 3.266, 12.433], [2.818, 5.676, 5.973], [5.484, 4.293, 8.456], [0.502, 4.612, 12.774], [4.62, 2.615, 6.199], [8.17, 0.663, 5.53], [8.886, 5.684, 6.995], [6.253, 9.823, 11.089], [6.504, 7.041, 13.783], [7.141, 8.823, 11.982], [1.88, 10.378, 6.445], [1.922, 9.374, 15.072], [0.628, 3.117, 10.661], [1.053, 6.123, 9.82], [4.791, 5.529, 7.662], [1.586, 4.013, 11.667], [4.832, 9.975, 11.843], [1.972, 9.331, 7.678], [1.638, 6.504, 6.723], [8.49, 3.263, 10.75], [8.68, 2.02, 13.221], [7.19, 7.273, 12.33], [9.27, 1.555, 6.395], [6.573, 7.714, 5.652], [1.376, 7.662, 10.3], [0.367, 1.914, 6.118], [4.869, 4.063, 5.467], [4.448, 5.316, 12.457], [4.868, 2.918, 7.801], [9.285, 6.987, 6.113], [3.149, 9.836, 8.67], [8.763, 6.878, 12.493], [9.59, 3.572, 8.439], [6.321, 9.27, 5.18], [4.106, 0.902, 12.083], [9.541, 9.507, 8.021], [1.518, 0.049, 10.478], [3.066, 2.214, 5.879], [2.1, 5.224, 10.672], [0.346, 6.641, 5.721], [4.658, 4.268, 19.718], [6.758, 6.862, 18.581], [8.72, 3.015, 18.085], [3.09, 0.666, 22.389], [6.292, 8.76, 19.161], [8.34, 9.758, 21.91], [2.987, 6.879, 18.608], [6.588, 7.353, 23.923], [7.0, 2.02, 17.479], [4.858, 6.039, 18.52], [10.086, 5.514, 20.227], [4.825, 10.164, 19.72], [10.089, 5.914, 22.4], [3.086, 4.54, 23.874], [8.343, 3.249, 23.496], [1.419, 5.291, 18.189], [4.841, 8.501, 23.494], [3.122, 3.97, 15.125], [1.341, 7.03, 22.108], [4.838, 1.785, 22.103], [4.84, 7.032, 22.105], [3.088, 9.79, 23.857], [10.148, 0.172, 19.972], [8.132, 9.788, 19.738], [0.383, 7.122, 13.96], [6.421, 3.316, 19.089], [8.02, 1.991, 15.774], [3.508, 8.648, 19.352], [10.088, 7.352, 23.923], [3.09, 5.913, 22.4], [10.025, 2.914, 20.159], [8.34, 4.236, 19.762], [8.189, 0.533, 18.209], [6.723, 5.647, 20.269], [6.589, 5.916, 22.397], [1.801, 3.886, 16.531], [10.094, 2.1, 23.916], [4.834, 1.018, 18.18], [8.34, 8.504, 23.495], [3.125, 3.138, 20.245], [8.345, 4.508, 21.917], [1.344, 1.784, 22.098], [1.335, 9.756, 21.91], [6.588, 0.51, 20.345], [6.592, 9.796, 23.866], [3.031, 0.429, 20.317], [4.845, 9.757, 21.911], [10.094, 4.542, 23.874], [1.568, 9.638, 19.782], [3.09, 2.096, 23.923], [2.8, 7.266, 16.669], [8.4, 5.581, 18.24], [4.835, 4.506, 21.917], [4.839, 3.249, 23.498], [8.692, 7.974, 19.118], [6.59, 4.543, 23.868], [1.391, 3.986, 19.884], [4.367, 3.714, 13.636], [10.125, 6.702, 18.496], [3.006, 5.65, 20.269], [8.338, 7.033, 22.106], [10.092, 0.665, 22.39], [6.59, 2.102, 23.919], [1.34, 8.5, 23.494], [6.59, 0.667, 22.391], [3.092, 7.35, 23.926], [10.089, 9.794, 23.865], [8.341, 1.784, 22.103], [0.063, 3.427, 15.263], [6.738, 6.849, 16.557], [1.342, 3.248, 23.496], [1.34, 4.504, 21.915], [8.54, 5.383, 14.827], [9.849, 9.013, 11.239], [1.057, 5.6, 15.654], [2.751, 1.652, 16.371], [7.476, 2.346, 11.938], [1.397, 0.377, 16.307], [6.914, 5.963, 15.097], [9.537, 1.904, 14.88], [1.326, 7.528, 15.686], [9.854, 8.21, 12.902], [1.136, 7.729, 19.389], [5.828, 4.739, 14.983], [9.98, 1.777, 18.59], [5.429, 2.317, 16.189], [9.177, 9.197, 13.926], [10.336, 5.203, 14.312], [6.536, 6.365, 11.171], [5.07, 1.929, 12.856], [0.6, 0.76, 14.301], [10.296, 1.115, 16.665], [1.589, 10.114, 17.866], [0.006, 7.774, 16.811], [6.969, 0.78, 11.027], [1.051, 2.711, 18.207], [3.695, 3.554, 17.793]]}, "structure_after_r2SCAN": {"cell_angstrom": [10.5, 10.5, 29.0], "elements": "O O Si O O O O O O Si Si O Si Si Si O O O Si O O O Si O O O Si Si O O Si O O O Si O Si O O Si O O O O O Si O Si O Si Si O O Si Si Si O O O O O Si O O O O Si Si O O O O Hf Hf O Hf O O Hf O Hf O O Hf Hf O Hf O Hf O O O O O O Hf O O O O O Hf O Hf O O Hf Hf O O Hf O O O O O O O O O Hf O O O O Hf O O Hf Hf Hf O O Hf O Hf Hf O O O O O Hf O O O O O Ti Ti V Ti Ti V O O Ti O O Ti O O O O O O O O O", "tags": "1000010001111101010001000001111010010001110111011001110010010001001010101112121211112221212222111111221111212121222121221211221211112222222211221111111111111111111111111", "positions_angstrom": [[5.188, 4.365, 10.019], [2.27, 1.735, 8.264], [4.449, 5.534, 6.067], [8.019, 7.15, 5.074], [8.524, 3.012, 6.299], [10.083, 5.45, 10.173], [5.318, 6.712, 5.326], [0.569, 9.319, 8.514], [6.514, 10.289, 7.564], [2.657, 0.689, 9.498], [0.895, 9.08, 10.908], [5.902, 8.952, 9.697], [4.023, 1.898, 17.129], [1.623, 10.136, 13.681], [6.81, 8.898, 8.382], [6.469, 3.809, 12.271], [5.598, 1.404, 5.701], [8.346, 9.006, 8.975], [6.651, 0.181, 5.966], [6.735, 7.722, 7.272], [9.37, 0.597, 7.718], [2.857, 0.445, 13.122], [8.494, 4.187, 7.411], [1.124, 5.967, 8.19], [9.398, 8.479, 6.765], [2.342, 7.92, 7.043], [1.857, 1.486, 6.676], [9.822, 3.82, 10.022], [3.664, 1.327, 10.574], [1.261, 8.993, 12.57], [5.62, 4.953, 11.46], [7.057, 4.287, 8.112], [2.744, 3.19, 12.407], [2.818, 5.676, 5.973], [5.484, 4.293, 8.456], [0.486, 4.519, 12.742], [4.62, 2.615, 6.199], [8.17, 0.663, 5.53], [8.886, 5.684, 6.995], [6.213, 9.756, 11.093], [6.493, 6.93, 13.797], [7.085, 8.758, 12.008], [1.88, 10.378, 6.445], [1.816, 9.253, 15.08], [0.65, 3.074, 10.614], [1.053, 6.097, 9.82], [4.791, 5.529, 7.662], [1.594, 3.958, 11.64], [4.784, 9.898, 11.828], [1.972, 9.331, 7.678], [1.638, 6.504, 6.723], [8.515, 3.22, 10.742], [8.646, 1.942, 13.199], [7.154, 7.203, 12.334], [9.27, 1.555, 6.395], [6.573, 7.714, 5.652], [1.344, 7.634, 10.307], [0.367, 1.914, 6.118], [4.869, 4.063, 5.467], [4.438, 5.226, 12.505], [4.868, 2.918, 7.801], [9.285, 6.987, 6.113], [3.149, 9.836, 8.67], [8.73, 6.815, 12.463], [9.59, 3.572, 8.439], [6.321, 9.27, 5.18], [4.061, 0.82, 12.103], [9.541, 9.507, 8.021], [1.503, 0.017, 10.488], [3.066, 2.214, 5.879], [2.1, 5.195, 10.674], [0.346, 6.641, 5.721], [4.514, 4.013, 19.699], [6.612, 6.628, 18.582], [8.588, 2.79, 18.079], [2.931, 0.368, 22.381], [6.145, 8.516, 19.16], [8.18, 9.459, 21.902], [2.843, 6.643, 18.602], [6.429, 7.054, 23.915], [6.888, 1.793, 17.444], [4.713, 5.807, 18.526], [9.942, 5.251, 20.205], [4.672, 9.917, 19.698], [9.93, 5.615, 22.392], [2.926, 4.241, 23.866], [8.184, 2.95, 23.488], [1.282, 5.076, 18.146], [4.682, 8.202, 23.486], [3.076, 3.763, 15.142], [1.182, 6.731, 22.1], [4.679, 1.486, 22.095], [4.681, 6.733, 22.097], [2.928, 9.491, 23.849], [9.989, -0.082, 19.998], [7.984, 9.546, 19.723], [0.332, 7.022, 13.938], [6.278, 3.06, 19.078], [7.905, 1.859, 15.739], [3.336, 8.41, 19.341], [9.929, 7.053, 23.915], [2.931, 5.614, 22.392], [9.882, 2.646, 20.152], [8.183, 3.989, 19.746], [8.063, 0.307, 18.203], [6.573, 5.377, 20.264], [6.43, 5.618, 22.389], [1.708, 3.7, 16.499], [9.934, 1.801, 23.908], [4.678, 0.767, 18.159], [8.181, 8.205, 23.487], [2.974, 2.881, 20.228], [8.185, 4.21, 21.909], [1.185, 1.485, 22.09], [1.176, 9.457, 21.902], [6.432, 0.25, 20.336], [6.433, 9.497, 23.858], [2.879, 0.167, 20.315], [4.686, 9.458, 21.903], [9.935, 4.243, 23.866], [1.412, 9.379, 19.785], [2.93, 1.798, 23.915], [2.711, 7.138, 16.689], [8.245, 5.34, 18.233], [4.676, 4.207, 21.909], [4.68, 2.95, 23.49], [8.542, 7.732, 19.1], [6.431, 4.244, 23.86], [1.259, 3.75, 19.86], [4.339, 3.595, 13.659], [9.974, 6.466, 18.484], [2.842, 5.379, 20.252], [8.179, 6.734, 22.098], [9.932, 0.366, 22.382], [6.43, 1.804, 23.911], [1.181, 8.201, 23.486], [6.43, 0.368, 22.383], [2.933, 7.051, 23.918], [9.93, 9.495, 23.857], [8.182, 1.485, 22.095], [-0.026, 3.31, 15.26], [6.642, 6.693, 16.567], [1.183, 2.95, 23.488], [1.181, 4.206, 21.907], [8.52, 5.309, 14.852], [9.819, 8.996, 11.254], [1.083, 5.444, 15.564], [2.625, 1.444, 16.369], [7.487, 2.274, 11.887], [1.242, 0.207, 16.323], [6.881, 5.836, 15.099], [9.445, 1.787, 14.881], [1.254, 7.37, 15.682], [9.819, 8.142, 12.891], [0.975, 7.478, 19.391], [5.834, 4.574, 14.963], [9.846, 1.549, 18.6], [5.304, 2.112, 16.191], [9.137, 9.113, 13.933], [10.312, 5.098, 14.277], [6.494, 6.292, 11.189], [5.027, 1.818, 12.904], [0.537, 0.667, 14.283], [10.13, 0.945, 16.616], [1.356, 9.93, 17.888], [-0.102, 7.515, 16.789], [6.933, 0.709, 11.016], [0.908, 2.497, 18.182], [3.571, 3.325, 17.8]]}, "run_times": ["melt and quench of 2 cells with the learned potential PET-MAD, 64 runs (169 atoms): 1,965 to 6,290 s each on 4 vCPUs (AMD EPYC, Intel Xeon).", "r²SCAN relaxation, 128 runs (169 atoms): 113 to 1,026 s each on 16 vCPUs (AMD EPYC, Intel Xeon).", "HSE06 single point, 4 runs (169 atoms): 698 to 1,092 s each on 16 vCPUs (AMD EPYC, Intel Xeon)."]}